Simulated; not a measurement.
{"material": "Fm-3m ErSb(100) on Pm-3m RuAl(110)", "family": "joints between two conductors", "design": {"substrate": "RuAl", "film": "ErSb", "fit": 1}, "method": "One abrupt interface between two stoichiometric slabs in vacuum, at 0 K, with the film strained to the substrate. Indices are on the axes of each space group's standard setting. Each crystal was relaxed beforehand in r²SCAN+rVV10 in VASP. The learned potential PET-MAD ranked its faces and endings, and with D3 chose the arrangement, and but for magnetic metals and some other magnets set the film's thinning and inner displacements and each slab's far face, which DFT holds as they are. r²SCAN+rVV10 in our DFT code (PAW, 480 eV, dipole correction) relaxed up to 6 Å on each side of the interface, and the same atoms of each slab alone, for up to three pairs of endings. The values are those of the pair with the highest work of separation less the cost of its two cuts, which is the potential's less what the bare slabs gain in DFT.", "check_against_measurements": {"summary": "The works were compared with published values for 30 pairs. The 6 pairs of solid elements, whose values rest on estimated surface energies, were 0.27 J/m² off (root mean square), but the 24 of a metal on a carbide, nitride or boride, mostly measured as liquid drops and then raised by 28% (the median by which the solid metals' calculated surface energies exceed their liquids' measured surface tensions), were 1.3 J/m² too high on average, and their differences hardly beat predicting none (1.15 against 1.26 J/m²). The work functions of 41 faces, nearly all of elements, were 0.31 eV off, and 0.11 eV too low on average. Works between other compounds, and the distance, are unchecked. About a fifth of the library was added after this comparison: most of its magnets, ordered alloys and semimetals, every crystal of over 24 atoms, and those with Pr, Nd or a noble gas.", "properties": {"work of separation": {"bar": "missed, with an error in a change of 1.18 J/m², against a bar of 0.45 and 1.44 for predicting no change", "least_change_taken_as_resolved": "1.45 J/m²"}, "contact potential": {"bar": "missed, with an error in a change of 0.41 eV, against a bar of 0.30 and 0.82 for predicting no change", "least_change_taken_as_resolved": "0.45 eV"}}}, "known_limit": "Where our DFT code holds a lanthanide's 4f shell in the core, it uses pslibrary's PAW files with an added f projector. That projector was set by agreement with VASP, so a repeat in VASP isn't wholly independent.", "warnings": ["The 4f electrons of Er are held in the core, as for a trivalent atom, by pslibrary's PAW files with an added f projector that was set by agreement with VASP.", "Nothing tests how far the two crystals would react in time, or whether this interface could be grown. Other faces, endings or oxygen contents can give very different values."], "caution": "Some of these results are doubtful; see the notes after them.", "substrate": {"formula": "RuAl", "space_group": "Pm-3m", "lattice_lengths_A": [2.979, 2.979, 2.979], "face": "(110)", "cells_in_the_ending": 1, "outer_planes_before_relaxing": "RuAl, RuAl at 2.1 Å", "on_the_relaxed_bare_face": "each element's outermost atom lies at a depth of 0.0 Å for Al and 0.0 Å for Ru", "bare_work_function_eV": 4.82}, "film": {"formula": "ErSb", "space_group": "Fm-3m", "lattice_lengths_A": [6.12, 6.12, 6.12], "face": "(100)", "cells_in_the_ending": 1, "outer_planes_before_relaxing": "ErSb, ErSb at 3.1 Å", "on_the_relaxed_bare_face": "each element's outermost atom lies at a depth of 0.0 Å for Sb and 0.3 Å for Er", "note": "The lattice lengths are the unstrained crystal's, and the bare levels the strained film's.", "bare_work_function_eV": 4.07}, "fit": "2 cells of ErSb(100) on 3 of RuAl(110), with [011] along [1-10], in 37.6 Å² and 52 atoms; the film is strained by +3.2% and −2.6% in the plane and +0.1% along its normal", "values": {"work_of_separation_J_per_m2": 2.52, "shortest_distance_across_A": 2.59, "contact_potential_eV": -0.75}, "standard_errors": {}, "definitions": {"work_of_separation_J_per_m2": "The energy to part the interface into two relaxed slabs, with the film still strained.", "shortest_distance_across_A": "The shortest distance between an atom of the substrate and one of the film.", "contact_potential_eV": "The film's work function less the substrate's, on the bare faces that join."}, "search": ["the learned potential PET-MAD, with D3's dispersion, relaxed 32 placings, and has a work of separation of 2.48 J/m² for this one", "RuAl ends, before relaxing and in one cell of its face, in RuAl, RuAl at 2.1 Å", "ErSb ends, before relaxing and in one cell of its face, in ErSb, ErSb at 3.1 Å", "the potential has no spin, and was given Y in place of Er"], "other_endings": [], "bonding": "shortest distance across 2.59 Å (Sb–Ru, the film's atom first); contacts within 1.17 times their covalent radii and 0.7 Å of both atoms' shortest: Sb–Ru 10.6 per nm² at 2.59–2.89 Å, Er–Al 8.0 per nm² at 2.86–3.20 Å, Er–Ru 5.3 per nm² at 3.05–3.09 Å", "structure": {"cell_A": [[0.0, 4.212, 0.0], [-8.936, 0.0, 0.0], [0.0, 0.0, 35.84]], "symbols": "Ru Al Ru Al Ru Al Ru Al Ru Al Ru Al Ru Al Ru Al Ru Al Ru Al Ru Al Ru Al Ru Al Ru Al Ru Al Ru Al Ru Al Ru Al Er Sb Er Sb Er Sb Er Sb Er Sb Er Sb Er Sb Er Sb", "substrate_atoms": 36, "positions_from_the_learned_potential_A": [[-5.95, 2.1, 6.71], [-4.46, 4.21, 6.74], [-5.96, 4.21, 8.82], [-4.47, 2.1, 8.78], [-5.96, 2.1, 10.89], [-4.47, 4.21, 10.9], [-5.94, 4.21, 12.98], [-4.44, 2.11, 12.98], [-5.93, 2.1, 15.02], [-4.45, 4.21, 15.17], [-6.0, 4.2, 17.22], [-4.51, 2.11, 17.12], [-2.98, 2.1, 6.71], [-1.49, 4.21, 6.74], [-2.98, 4.21, 8.82], [-1.49, 2.1, 8.78], [-2.98, 2.1, 10.89], [-1.49, 4.21, 10.9], [-2.98, 0.0, 13.04], [-1.51, 2.11, 12.97], [-2.98, 2.11, 15.15], [-1.51, 0.0, 15.17], [-2.98, 0.01, 17.67], [-1.44, 2.11, 17.12], [-8.93, 2.1, 6.71], [-7.44, 4.21, 6.74], [-8.93, 4.21, 8.82], [-7.44, 2.1, 8.78], [-8.93, 2.1, 10.89], [-7.45, 4.21, 10.9], [-0.01, 4.21, 12.99], [-7.45, 2.1, 12.96], [-0.03, 2.1, 15.02], [-7.45, 4.21, 15.04], [-8.89, 4.2, 17.21], [-7.45, 2.1, 16.92], [-5.21, 0.06, 28.87], [-7.44, 2.17, 29.13], [-7.44, 2.17, 25.95], [-5.2, 0.06, 25.87], [-5.22, 0.07, 22.77], [-7.44, 2.18, 22.84], [-7.45, 2.18, 19.8], [-5.13, 0.07, 19.64], [-0.74, 0.06, 28.87], [-2.97, 2.17, 29.13], [-2.97, 2.17, 25.95], [-0.74, 0.06, 25.87], [-0.73, 0.07, 22.77], [-2.98, 2.18, 22.94], [-2.98, 2.17, 19.95], [-0.82, 0.07, 19.64]], "relaxed_positions_A": [[-5.95, 2.1, 6.71], [-4.46, 4.21, 6.74], [-5.96, 4.21, 8.82], [-4.47, 2.1, 8.78], [-5.96, 2.1, 10.89], [-4.47, 4.21, 10.9], [-5.94, 4.21, 12.99], [-4.44, 2.11, 12.97], [-5.92, 2.11, 15.02], [-4.45, 4.22, 15.2], [-6.0, 4.22, 17.24], [-4.49, 2.11, 17.14], [-2.98, 2.1, 6.71], [-1.49, 4.21, 6.74], [-2.98, 4.21, 8.82], [-1.49, 2.1, 8.78], [-2.98, 2.1, 10.89], [-1.49, 4.21, 10.9], [-2.98, 0.0, 13.05], [-1.52, 2.11, 12.97], [-2.98, 2.11, 15.14], [-1.51, 0.0, 15.2], [-2.98, 0.0, 17.72], [-1.46, 2.11, 17.14], [-8.93, 2.1, 6.71], [-7.44, 4.21, 6.74], [-8.93, 4.21, 8.82], [-7.44, 2.1, 8.78], [-8.93, 2.1, 10.89], [-7.45, 4.21, 10.9], [-0.01, 4.21, 12.99], [-7.45, 2.11, 12.97], [-0.04, 2.11, 15.02], [-7.44, 4.22, 15.07], [-8.89, 4.22, 17.24], [-7.45, 2.11, 16.91], [-5.21, 0.05, 28.82], [-7.45, 2.15, 29.08], [-7.44, 2.15, 25.91], [-5.21, 0.04, 25.83], [-5.21, 0.04, 22.79], [-7.45, 2.15, 22.79], [-7.45, 2.15, 19.77], [-5.11, 0.04, 19.67], [-0.75, 0.05, 28.82], [-2.98, 2.15, 29.08], [-2.98, 2.15, 25.91], [-0.74, 0.04, 25.83], [-0.75, 0.04, 22.79], [-2.98, 2.15, 22.91], [-2.98, 2.15, 19.95], [-0.84, 0.04, 19.67]], "largest_force_eV_per_A": 0.015}, "notes_on_the_results": {"warnings": ["ErSb has few states at its Fermi level, which its faces, strain or doping can therefore move, and it's calculated without spin–orbit coupling."]}, "run_times": ["structure search with the learned potential PET-MAD and D3 (52 atoms): 83 s on 16 vCPUs (Intel Xeon).", "r²SCAN+rVV10 relaxation of a slab in our DFT code, 3 runs (16 to 52 atoms): 17 to 94 s each on 16 vCPUs (AMD EPYC, Intel Xeon).", "r²SCAN+rVV10 single point of a slab in our DFT code, 3 runs (16 to 52 atoms): 71 to 285 s each on 16 vCPUs (Intel Xeon)."]}